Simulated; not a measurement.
{"formula": "NaRh2GeAs", "space_group": "I4mm", "property": "orbital make-up of the electronic states", "method": {"name": "r²SCAN, with Löwdin's projections of the states", "program": "our DFT code", "known_error": "In our tests on 61 crystals, our DFT code and VASP agreed within 0.05 eV on a centre and 1 point on a share nine times in ten, but another choice of orbitals often changes a share by 10 to 60% of itself, and typically moves a centre by 0.1 eV, or by 0.3 for an early metal's d and 0.7 for a metal's p."}, "notes": ["Our DFT code projects the states on free atoms' orbitals, made orthogonal by Löwdin's method, and our own script averages over energy, so counts and shares are approximate.", "A shell's centre is the mean energy of the middle 80% of its filled states, over all its element's atoms, and its marks are the means around their 10% and 90% points. Its count includes its share of the bonds, so a formally empty shell has one too.", "Energies are from the Fermi level, and states are counted down to −12 eV, or −17 for Ge 4s, Ge 4p, As 4s and As 4p. A shell may have gaps between its marks, so its centre is a mean and needn't be a level. Weight in a distant band can pull a mark far out, and the centre too.", "Densities of states are of both spins, and are converged to about 5%, except beside narrow peaks and in dips. Those at the Fermi level are averaged over about 0.1 eV, so beside a steep edge they take in its tail.", "The rest of the states lies in shells that aren't named, such as most elements' outer s, or in no orbital, as between the atoms. Most metals' empty p shells aren't projected on, so their neighbours' counts and shares take in part of that weight."], "values": {"filled_shells": {"Rh 4d": {"electrons_per_atom": 8.3, "centre_eV": -3.02, "lower_mark_eV": -5.2, "upper_mark_eV": -1.3}, "Ge 4s": {"electrons_per_atom": 1.5, "centre_eV": -8.98, "lower_mark_eV": -10.6, "upper_mark_eV": -2.7}, "Ge 4p": {"electrons_per_atom": 2.7, "centre_eV": -3.75, "lower_mark_eV": -6.1, "upper_mark_eV": -1.3}, "As 4s": {"electrons_per_atom": 1.6, "centre_eV": -12.02, "lower_mark_eV": -12.7, "upper_mark_eV": -5.5}, "As 4p": {"electrons_per_atom": 3.5, "centre_eV": -4.41, "lower_mark_eV": -6.2, "upper_mark_eV": -1.4}}, "states_at_the_fermi_level_per_eV_per_atom": 0.26, "mean_states_per_eV_per_atom_in_ranges_from_the_fermi_level": {"−1.5 to 0 eV": 0.38, "−0.3 to 0 eV": 0.29, "0 to 0.3 eV": 0.27, "0 to 1.5 eV": 0.43}, "shares_at_the_fermi_level_percent": {"Rh 4d": 47, "As 4p": 22, "Ge 4p": 15, "Ge 4s": 4, "As 4s": 3, "the rest": 10}, "states_at_the_fermi_level_per_eV_per_atom_of_its_element": {"Rh 4d": 0.31, "Ge 4s": 0.053, "Ge 4p": 0.19, "As 4s": 0.034, "As 4p": 0.28}}, "structure": {"cell": {"a": 4.083, "c": 10.589}, "sites": [["Na", "2a", 0, 0, 0], ["Rh", "4b", 0, 0.5, 0.2492], ["Ge", "2a", 0, 0, 0.374], ["As", "2a", 0, 0, 0.6259]], "relaxed_in": "r²SCAN", "starting_structure": "a calculated one from the Open Quantum Materials Database"}, "ground_state": {"method": "r²SCAN", "program": "our DFT code", "energy_above_hull_meV_per_atom": 0, "magnetic_order": "none"}, "notes_on_the_results": {"notes": ["Within 1.5 eV of the Fermi level the density of states, per eV and atom and averaged over about 0.1 eV, is highest (0.60) at +1.05 eV. Within 1.5 eV of the Fermi level it is lowest (0.26) at +0.05 eV."]}, "run_times": {"this_property": ["Our DFT code, r²SCAN single point with density of states (5 atoms, 9×9×9 k-mesh, 17×17×17 k-mesh for the density of states): 96 s on 4 vCPUs (Intel Xeon)."]}}